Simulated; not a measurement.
{"formula": "CrCo2", "space_group": "Cmcm", "property": "relaxed structure and formation energy", "method": {"name": "r²SCAN", "program": "dft", "known_error": "On magnetic metals in our tests, it missed measured formation enthalpies by 0.08 eV per atom and volumes by 2% on average. Its competing phases and elements may have used any of our builds. Put on one zero, their energies agreed within 0.13 meV per atom in nine of ten, but about one magnetic run in fifty ended in another state."}, "notes": ["A learned potential took the relaxation's first steps, and DFT finished it. No distortion of lower symmetry was looked for, except any that an order of spins or orbitals brings, so the crystal may be unstable against one.", "The hull is built from a list of measured and predicted phases of these elements, in the same method. Most of those were relaxed by a learned potential and then loosely by DFT, which in a few left the potential's cell as it was.", "In our tests the cohesive energies of 22 transition metals missed by 0.4 eV per atom on average, and a compound carries its elements' errors in proportion.", "The states at the Fermi level are averaged over about 0.1 eV.", "A label such as Co1 counts that element's sites, in the structure's order.", "r²SCAN puts the magnetic metals Cr, Fe and Co too low in energy beside many of their compounds, so one that has been made can seem unstable, most of all where that element is among its competing phases. In our tests, the formation energies of CoSb, Co₂P, Zr₂Co, HfCo₂, FeGe, FeSi and Cr₃Si lay about 0.1 to 0.2 eV per atom above measured ones, but those of Pt's alloys with Cr or Fe (CrPt₃, FePt, FePt₃ and Fe₃Pt) lay about as far below.", "A non-collinear magnetic order, of which none was calculated, may be lower.", "r²SCAN can give a metal moments that are too large, or that the real one lacks, and can choose the wrong order.", "r²SCAN's large moments on Cr made several metals' volumes over 5% too large in our tests."], "caution": "Some of these results are doubtful; see the notes after them.", "values": {"formation_energy_eV_per_atom": 0.212, "energy_above_hull_meV_per_atom": 212, "cohesive_energy_eV_per_atom": 4.1, "band_gap_eV": 0.0, "states_at_fermi_level_per_eV_per_atom": 0.83, "unenhanced_sommerfeld_coefficient_mJ_per_K2_per_mol_of_atoms": 1.95, "density_g_per_cm3": 8.14, "volume_Å3_per_atom": 11.55, "magnetic_order": "ferrimagnetic", "kind_of_order_is_decided_in_this_method": true, "net_moment_μB_per_formula_unit": 3.16, "dimensions_of_bonding": 3, "is_polar": false, "nearest_neighbours_Å": {"Co–Co": 2.48, "Cr–Co": 2.51}, "neighbours": {"Cr": "10 Co at 2.51 to 2.62 Å and 2 Cr at 2.53 Å [cuboctahedron]", "Co1": "6 Co (2 at 2.48, 2 at 2.54 and 2 at 2.59 Å) and 6 Cr (4 at 2.52 and 2 at 2.62 Å) [cuboctahedron]", "Co2": "8 Co (2 at 2.48, 4 at 2.52 and 2 at 2.54 Å) and 4 Cr (2 at 2.51 and 2 at 2.57 Å) [cuboctahedron]"}, "lowest_mixture_of_other_formulas": [{"formula": "Co", "share_of_atoms": 0.667}, {"formula": "Cr", "share_of_atoms": 0.333}], "energy_above_that_mixture_meV_per_atom": 212}, "structure": {"cell": {"a": 3.649, "b": 10.923, "c": 3.476}, "sites": [["Cr", "4c", 0, 0.0842, 0.25], ["Co", "4c", 0, 0.4121, 0.25], ["Co", "4c", 0, 0.7502, 0.25]], "relaxed_in": "r²SCAN", "before_relaxation": {"source": "a calculated one from the Alexandria database", "space_group": "Cmcm", "cell": {"a": 3.494, "b": 10.477, "c": 3.503}, "sites": [["Cr", "4c", 0, 0.0888, 0.25], ["Co", "4c", 0, 0.419, 0.25], ["Co", "4c", 0, 0.7491, 0.25]]}}, "notes_on_the_results": {"notes": ["The formation energy is relative to antiferromagnetic bcc Cr and ferromagnetic fcc Co (lower in r²SCAN than its usual form).", "Another structure of this formula, one from Alexandria in space group Cmcm too but with its atoms arranged differently, lies 33 meV per atom above the crystal.", "In its magnetic order, a distortion shifts atoms by up to 0.04 Å, which is averaged out in the structure that is given."]}, "run_times": {"relaxation_and_ground_state": ["The learned potential PET-OMat, first guess at the structure, which DFT may not use (6 atoms): 8 s on 4 vCPUs (AMD EPYC).", "r²SCAN single point, 41 runs (6 atoms): from 13 s (672 k-points, light settings) to 2.4 min (1,344 k-points, spin-polarised) on 4 vCPUs (Intel Xeon), summing to 24 min.", "r²SCAN single point, 25 runs (12 atoms, spin-polarised, light settings): from 5 s to 53 s (both of those: 360 k-points) on 16 vCPUs, summing to 7.9 min.", "r²SCAN relaxation, 14 runs (spin-polarised): from 10 s (12 atoms, 300 k-points, 5 steps) to 52 s (6 atoms, 540 k-points, 10 steps) on 16 vCPUs, summing to 5.5 min.", "r²SCAN single point (6 atoms, 160 k-points, spin-polarised): 5.2 min on 4 vCPUs (Intel Xeon).", "r²SCAN single point with band energies (6 atoms, 1,344 k-points, bands at 485 k-points, spin-polarised): 17 s on 16 vCPUs (AMD EPYC).", "Together these used 5.6 vCPU-hours."]}}